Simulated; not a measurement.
{"formula": "La3Zn8In3", "space_group": "Immm", "property": "relaxed structure and formation energy", "method": {"name": "r²SCAN", "program": "dft", "known_error": "On alloys and other crystals with few anions or none in our tests, it missed measured formation enthalpies by 0.05 eV per atom and volumes by 1.5% on average. Its competing phases and elements may have used any of our builds. Put on one zero, their energies agreed within 0.13 meV per atom in nine of ten, but about one magnetic run in fifty ended in another state."}, "notes": ["A learned potential took the relaxation's first steps, and DFT finished it. No distortion of lower symmetry was looked for, except any that an order of spins or orbitals brings, so the crystal may be unstable against one.", "The hull is built from a list of measured and predicted phases of these elements, in the same method. Most of those were relaxed by a learned potential and then loosely by DFT, which in a few left the potential's cell as it was.", "The states at the Fermi level are averaged over about 0.1 eV.", "A label such as La1 counts that element's sites, in the structure's order.", "The formation energy is relative to double hcp La, hcp Zn and tetragonal In.", "Our list of phases has no other structure of this formula, so none was compared."], "values": {"formation_energy_eV_per_atom": -0.422, "energy_above_hull_meV_per_atom": 41, "cohesive_energy_eV_per_atom": 2.62, "band_gap_eV": 0.0, "states_at_fermi_level_per_eV_per_atom": 0.43, "unenhanced_sommerfeld_coefficient_mJ_per_K2_per_mol_of_atoms": 1.01, "density_g_per_cm3": 7.15, "volume_Å3_per_atom": 21.31, "magnetic_order": "none", "dimensions_of_bonding": 3, "is_polar": false, "nearest_neighbours_Å": {"Zn–Zn": 2.52, "Zn–In": 2.68, "In–In": 3.12, "La–Zn": 3.2}, "neighbours": {"La1": "12 Zn (4 at 3.35 and 8 at 3.40 Å) and 4 In at 3.53 Å", "La2": "10 Zn (4 at 3.20, 4 at 3.27 and 2 at 3.28 Å) and 4 In (2 at 3.43 and 2 at 3.46 Å)", "Zn1": "3 Zn (2 at 2.60 and 1 at 2.65 Å), 3 In (2 at 3.09 and 1 at 3.16 Å) and 4 La (2 at 3.27, 1 at 3.28 and 1 at 3.35 Å)", "Zn2": "4 Zn (1 at 2.52, 2 at 2.60 and 1 at 2.65 Å), 1 In at 2.68 Å and 4 La (2 at 3.20 and 2 at 3.40 Å)", "In1": "4 In at 3.12 Å, 4 Zn at 3.16 Å and 4 La at 3.46 Å [cuboctahedron]", "In2": "6 Zn (2 at 2.68 and 4 at 3.09 Å, the nearest two 113° apart), 2 In at 3.12 Å and 4 La (2 at 3.43 and 2 at 3.53 Å) [distorted cuboctahedron]"}, "lowest_mixture_of_other_formulas": [{"formula": "La3Zn22", "space_group": "I4_1/amd", "share_of_atoms": 0.406, "formation_energy_eV_per_atom": -0.314, "structure_is_from": "the Materials Project"}, {"formula": "LaZnIn", "space_group": "P6_3mc", "share_of_atoms": 0.351, "formation_energy_eV_per_atom": -0.6, "structure_is_from": "our own calculations"}, {"formula": "LaZn2In2", "space_group": "I4/mmm", "share_of_atoms": 0.243, "formation_energy_eV_per_atom": -0.514, "structure_is_by_analogy": true}], "energy_above_that_mixture_meV_per_atom": 41}, "structure": {"cell": {"a": 4.475, "b": 9.821, "c": 13.577}, "sites": [["La", "2a", 0, 0, 0], ["La", "4i", 0, 0, 0.3053], ["Zn", "8l", 0, 0.2629, 0.1569], ["Zn", "8l", 0, 0.3719, 0.3353], ["In", "2d", 0.5, 0, 0.5], ["In", "4h", 0, 0.222, 0.5]], "relaxed_in": "r²SCAN", "before_relaxation": {"source": "a calculated one from the Alexandria database", "space_group": "Immm", "cell": {"a": 4.559, "b": 9.747, "c": 13.708}, "sites": [["La", "2a", 0, 0, 0], ["La", "4i", 0, 0, 0.3034], ["Zn", "8l", 0, 0.2647, 0.1546], ["Zn", "8l", 0, 0.371, 0.3346], ["In", "2d", 0.5, 0, 0.5], ["In", "4h", 0, 0.2197, 0.5]]}}, "notes_on_the_results": {"notes": ["The relaxed crystal is itself among the listed phases, one from Alexandria.", "No lower state came from starting with parallel spins."]}, "run_times": {"relaxation_and_ground_state": ["The learned potential PET-MAD, first guess at the structure, which DFT may not use (14 atoms): 13 s on 4 vCPUs (AMD EPYC).", "r²SCAN single point, 2 runs (14 atoms): 12 s (135 k-points, light settings) and 24 s (45 k-points, spin-polarised) on 4 vCPUs (AMD EPYC).", "r²SCAN single point, 3 runs (14 atoms): from 9 s to 12 s (both of those: 135 k-points, spin-polarised, light settings) on 16 vCPUs (AMD EPYC), summing to 32 s.", "r²SCAN relaxation, 2 runs (14 atoms, 5 steps): 14 s (135 k-points) and 19 s (288 k-points) on 16 vCPUs (AMD EPYC).", "r²SCAN single point with band energies (14 atoms, 144 k-points, bands at 148 k-points): 19 s on 16 vCPUs (AMD EPYC).", "Together these used 26 vCPU-minutes."]}}